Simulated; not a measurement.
{"formula": "Ta3Te4S2", "space_group": "P3m1", "property": "orbital make-up of the electronic states", "method": {"name": "r²SCAN+rVV10, with Löwdin's projections of the states", "program": "our DFT code", "known_error": "In our tests on 61 crystals, our DFT code and VASP agreed within 0.05 eV on a centre and 1 point on a share nine times in ten, but another choice of orbitals often changes a share by 10 to 60% of itself, and typically moves a centre by 0.1 eV, or by 0.3 for an early metal's d and 0.7 for a metal's p."}, "notes": ["Our DFT code projects the states on free atoms' orbitals, made orthogonal by Löwdin's method, and our own script averages over energy, so counts and shares are approximate.", "A shell's centre is the mean energy of the middle 80% of its filled states, over all its element's atoms, and its marks are the means around their 10% and 90% points. Its count includes its share of the bonds, so a formally empty shell has one too.", "Energies are from the Fermi level, and states are counted down to −17 eV. A shell may have gaps between its marks, so its centre is a mean and needn't be a level. Weight in a distant band can pull a mark far out, and the centre too.", "Densities of states are of both spins, and are converged to about 5%, except beside narrow peaks and in dips. Those at the Fermi level are averaged over about 0.1 eV, so beside a steep edge they take in its tail.", "The rest of the states lies in shells that aren't named, such as most elements' outer s, or in no orbital, as between the atoms. Most metals' empty p shells aren't projected on, so their neighbours' counts and shares take in part of that weight.", "These states are calculated without spin–orbit coupling, which would split Ta 5d and Te 5p.", "The remaining notes are on the crystal's structure and ground state.", "The magnetic orders were compared without spin–orbit coupling, which is strong on Ta, and can change which is lowest.", "r²SCAN+rVV10 can give a metal moments that are too large, or that the real one lacks, and can choose the wrong order."], "caution": "The crystal's structure or ground state is in some doubt; see the notes after the results.", "structure": {"cell": {"a": 3.544, "c": 20.932}, "sites": [["Ta", "1a", 0, 0, 0], ["Ta", "1a", 0, 0, 0.3425], ["Ta", "1b", "1/3", "2/3", 0.6575], ["Te", "1a", 0, 0, 0.568], ["Te", "1a", 0, 0, 0.747], ["Te", "1b", "1/3", "2/3", 0.0896], ["Te", "1b", "1/3", "2/3", 0.9106], ["S", "1b", "1/3", "2/3", 0.2713], ["S", "1b", "1/3", "2/3", 0.414]], "relaxed_in": "r²SCAN+rVV10", "starting_structure": "a calculated one from the Alexandria database"}, "values": {"filled_shells": {"Ta 5d": {"electrons_per_atom": 4.0, "centre_eV": -2.64, "lower_mark_eV": null, "upper_mark_eV": -0.4}, "Te 5s": {"electrons_per_atom": 1.8, "centre_eV": -11.1, "lower_mark_eV": -12.3, "upper_mark_eV": -6.4}, "Te 5p": {"electrons_per_atom": 4.2, "centre_eV": -2.84, "lower_mark_eV": -5.2, "upper_mark_eV": -0.7}, "S 3p": {"electrons_per_atom": 4.5, "centre_eV": -3.49, "lower_mark_eV": -5.4, "upper_mark_eV": -1.4}}, "states_at_the_fermi_level_per_eV_per_atom": 0.55, "mean_states_per_eV_per_atom_in_ranges_from_the_fermi_level": {"−1.5 to 0 eV": 0.72, "−0.3 to 0 eV": 0.67, "0 to 0.3 eV": 0.46, "0 to 1.5 eV": 0.23}, "shares_at_the_fermi_level_percent": {"Ta 5d": 70, "Te 5p": 17, "S 3p": 6, "Te 5s": 1, "the rest": 6}, "states_at_the_fermi_level_per_eV_per_atom_of_its_element": {"Ta 5d": 1.15, "Te 5s": 0.008, "Te 5p": 0.21, "S 3p": 0.15}}, "ground_state": {"method": "r²SCAN+rVV10", "program": "our DFT code", "energy_above_hull_meV_per_atom": 113, "magnetic_order": "ferromagnetic", "kind_of_order_is_decided_in_this_method": false}, "notes_on_the_results": {"notes": ["Part of Ta 5d lies far down, among the s bands, which pull its lower mark down to −7.8 eV, so that isn't given as a value.", "Within 1.5 eV of the Fermi level the density of states, per eV and atom and averaged over about 0.1 eV, is highest (0.98) at −1.45 eV. Within 1.5 eV of the Fermi level it is lowest (0.032) at +1.30 eV.", "The remaining notes are on the crystal's structure and ground state.", "The magnetic order is undecided, since the lowest states are too close to rank with confidence.", "Spin–orbit coupling takes the ground state's density of states at the Fermi level from 0.55 to 0.77 per eV per atom. So large a change may come from a sharp peak, and is then unreliable.", "Spin–orbit coupling takes the ground state's largest spin moment from 0.36 to 0.23 μB."]}, "run_times": {"this_property": ["Our DFT code, r²SCAN+rVV10 single point with density of states (9 atoms, 432 k-points, 1,764-point k-mesh for the density of states, spin-polarised): 2.1 min on 16 vCPUs (Intel Xeon)."]}}